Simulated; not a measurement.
{"series": "β-hydride elimination, as the face changes (reaction: C₂H₅* → H* + C₂H₄(g); crystal: GaP; cover of the other sites: none; other atom's group: nothing)", "what_changes": "the face", "about": "These values are gathered from the members' own records, and the series may have further members that aren't given here. A pair of members is compared in the methods that have both. The methods disagree on it if two put it in opposite orders, each by more than any stated margin, and it's otherwise too close to tell if one is within that margin. Signs are counted likewise. A percentage is null where the mean size is within the margin. Agreement between methods doesn't show that they're right.", "quantities": [{"quantity": "the barrier from the lowest earlier minimum on the surface to the saddle, in eV", "methods_and_checks": ["Plane-wave PAW DFT on slabs in the DFT code, with no zero-point terms. A learned potential proposed the structures, r²SCAN+rVV10 converged them, and any other method is a single point on those. Too few measurements were found to check this sort of step. Against 2 barriers to ethylene's leaving from ethyl groups on Si(001), with and without Ge, with zero-point terms added and the lowest of our mechanisms for each, r²SCAN+rVV10 was off by 0.06 eV on average (3% of their mean size), and too high in 1. On the same structures the error was 0.17 eV (9%) in HSE06-D3(BJ), 0.16 eV (8%) in rev-vdW-DF2, 0.59 eV (31%) in RPBE. Both references rest on desorption peaks with an assumed prefactor, and are uncertain by about 15%. RPBE has no dispersion term, so can put a state that dispersion binds, as it does a large adsorbed molecule, far too high. The methods' agreement is therefore also counted without it."], "members": [{"member": "(001)-2×4 with mixed dimers, at the two atoms of one dimer (Ga–C₂H₅ and bare P)", "r²SCAN+rVV10": 1.05, "HSE06-D3(BJ)": 1.09, "rev-vdW-DF2": 1.09, "RPBE": 1.15}, {"member": "(110), at two bonded surface atoms (Ga–C₂H₅ and bare P)", "r²SCAN+rVV10": 1.12, "HSE06-D3(BJ)": 1.16, "rev-vdW-DF2": 1.16, "RPBE": 1.22}], "agreement": {"margin": 0.03, "all methods but RPBE": {"on_each_member's_sign": {"agree": 2, "disagree": 0}, "on_each_pair's_order": {"agree": 1, "disagree": 0}}, "all methods": {"on_each_member's_sign": {"agree": 2, "disagree": 0}, "on_each_pair's_order": {"agree": 1, "disagree": 0}}, "HSE06-D3(BJ) against r²SCAN+rVV10": {"on_each_member's_sign": {"agree": 2, "disagree": 0}, "on_each_pair's_order": {"agree": 1, "disagree": 0}, "mean_difference": 0.04, "mean_absolute_difference_as_percent_of_the_mean_size": 3.7, "mean_absolute_difference_in_changes_between_members_as_percent_of_their_mean_size": 0.0}, "rev-vdW-DF2 against r²SCAN+rVV10": {"on_each_member's_sign": {"agree": 2, "disagree": 0}, "on_each_pair's_order": {"agree": 1, "disagree": 0}, "mean_difference": 0.04, "mean_absolute_difference_as_percent_of_the_mean_size": 3.7, "mean_absolute_difference_in_changes_between_members_as_percent_of_their_mean_size": 0.0}, "RPBE against r²SCAN+rVV10": {"on_each_member's_sign": {"agree": 2, "disagree": 0}, "on_each_pair's_order": {"agree": 1, "disagree": 0}, "mean_difference": 0.1, "mean_absolute_difference_as_percent_of_the_mean_size": 9.2, "mean_absolute_difference_in_changes_between_members_as_percent_of_their_mean_size": 0.0}}}, {"quantity": "the largest rise on the whole way from the reactants to the products, any desorption included, in eV", "methods_and_checks": ["Plane-wave PAW DFT on slabs in the DFT code, with no zero-point terms. A learned potential proposed the structures, r²SCAN+rVV10 converged them, and any other method is a single point on those. Too few measurements were found to check this sort of step. Against 2 barriers to ethylene's leaving from ethyl groups on Si(001), with and without Ge, with zero-point terms added and the lowest of our mechanisms for each, r²SCAN+rVV10 was off by 0.06 eV on average (3% of their mean size), and too high in 1. On the same structures the error was 0.17 eV (9%) in HSE06-D3(BJ), 0.16 eV (8%) in rev-vdW-DF2, 0.59 eV (31%) in RPBE. Both references rest on desorption peaks with an assumed prefactor, and are uncertain by about 15%. RPBE has no dispersion term, so can put a state that dispersion binds, as it does a large adsorbed molecule, far too high. The methods' agreement is therefore also counted without it."], "members": [{"member": "(001)-2×4 with mixed dimers, at the two atoms of one dimer (Ga–C₂H₅ and bare P)", "r²SCAN+rVV10": 1.08, "HSE06-D3(BJ)": 1.12, "rev-vdW-DF2": 1.09, "RPBE": 1.15}, {"member": "(110), at two bonded surface atoms (Ga–C₂H₅ and bare P)", "r²SCAN+rVV10": 1.2, "HSE06-D3(BJ)": 1.26, "rev-vdW-DF2": 1.16, "RPBE": 1.22}], "agreement": {"margin": 0.03, "all methods but RPBE": {"on_each_member's_sign": {"agree": 2, "disagree": 0}, "on_each_pair's_order": {"agree": 1, "disagree": 0}}, "all methods": {"on_each_member's_sign": {"agree": 2, "disagree": 0}, "on_each_pair's_order": {"agree": 1, "disagree": 0}}, "HSE06-D3(BJ) against r²SCAN+rVV10": {"on_each_member's_sign": {"agree": 2, "disagree": 0}, "on_each_pair's_order": {"agree": 1, "disagree": 0}, "mean_difference": 0.05, "mean_absolute_difference_as_percent_of_the_mean_size": 4.4, "mean_absolute_difference_in_changes_between_members_as_percent_of_their_mean_size": 16.7}, "rev-vdW-DF2 against r²SCAN+rVV10": {"on_each_member's_sign": {"agree": 2, "disagree": 0}, "on_each_pair's_order": {"agree": 1, "disagree": 0}, "mean_difference": -0.015, "mean_absolute_difference_as_percent_of_the_mean_size": 2.2, "mean_absolute_difference_in_changes_between_members_as_percent_of_their_mean_size": 41.7}, "RPBE against r²SCAN+rVV10": {"on_each_member's_sign": {"agree": 2, "disagree": 0}, "on_each_pair's_order": {"agree": 1, "disagree": 0}, "mean_difference": 0.045, "mean_absolute_difference_as_percent_of_the_mean_size": 3.9, "mean_absolute_difference_in_changes_between_members_as_percent_of_their_mean_size": 41.7}}}, {"quantity": "the reaction energy, in eV", "methods_and_checks": ["Plane-wave PAW DFT on slabs in the DFT code, with no zero-point terms. A learned potential proposed the structures, r²SCAN+rVV10 converged them, and any other method is a single point on those. Too few measurements were found to check this sort of step. Against 2 barriers to ethylene's leaving from ethyl groups on Si(001), with and without Ge, with zero-point terms added and the lowest of our mechanisms for each, r²SCAN+rVV10 was off by 0.06 eV on average (3% of their mean size), and too high in 1. On the same structures the error was 0.17 eV (9%) in HSE06-D3(BJ), 0.16 eV (8%) in rev-vdW-DF2, 0.59 eV (31%) in RPBE. Both references rest on desorption peaks with an assumed prefactor, and are uncertain by about 15%. RPBE has no dispersion term, so can put a state that dispersion binds, as it does a large adsorbed molecule, far too high. The methods' agreement is therefore also counted without it."], "members": [{"member": "(001)-2×4 with mixed dimers, at the two atoms of one dimer (Ga–C₂H₅ and bare P)", "r²SCAN+rVV10": 1.0, "HSE06-D3(BJ)": 1.03, "rev-vdW-DF2": 0.91, "RPBE": 0.69}, {"member": "(110), at two bonded surface atoms (Ga–C₂H₅ and bare P)", "r²SCAN+rVV10": 1.2, "HSE06-D3(BJ)": 1.26, "rev-vdW-DF2": 1.05, "RPBE": 0.66}], "agreement": {"margin": 0.03, "all methods but RPBE": {"on_each_member's_sign": {"agree": 2, "disagree": 0}, "on_each_pair's_order": {"agree": 1, "disagree": 0}}, "all methods": {"on_each_member's_sign": {"agree": 2, "disagree": 0}, "on_each_pair's_order": {"agree": 0, "disagree": 0, "too_close_to_tell": 1}}, "HSE06-D3(BJ) against r²SCAN+rVV10": {"on_each_member's_sign": {"agree": 2, "disagree": 0}, "on_each_pair's_order": {"agree": 1, "disagree": 0}, "mean_difference": 0.045, "mean_absolute_difference_as_percent_of_the_mean_size": 4.1, "mean_absolute_difference_in_changes_between_members_as_percent_of_their_mean_size": 15.0}, "rev-vdW-DF2 against r²SCAN+rVV10": {"on_each_member's_sign": {"agree": 2, "disagree": 0}, "on_each_pair's_order": {"agree": 1, "disagree": 0}, "mean_difference": -0.12, "mean_absolute_difference_as_percent_of_the_mean_size": 10.9, "mean_absolute_difference_in_changes_between_members_as_percent_of_their_mean_size": 30.0}, "RPBE against r²SCAN+rVV10": {"on_each_member's_sign": {"agree": 2, "disagree": 0}, "on_each_pair's_order": {"agree": 0, "disagree": 0, "too_close_to_tell": 1}, "mean_difference": -0.425, "mean_absolute_difference_as_percent_of_the_mean_size": 38.6, "mean_absolute_difference_in_changes_between_members_as_percent_of_their_mean_size": 115.0}}}]}